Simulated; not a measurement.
{"formula": "LaMg9Zn3", "space_group": "C2/m", "property": "electric field gradients and quadrupole couplings", "method": {"name": "r²SCAN", "program": "dft", "known_error": "In our tests on 74 crystals, 83 quadrupole couplings of various elements lay typically 10% from the measured ones, and within 25% four times in five, though small ones can be far off."}, "notes": ["The gradients are for atoms at rest. Vzz is the tensor's principal value of largest size. A coupling is the size of eQVzz/h, for the isotope's tabulated quadrupole moment Q (Stone, IAEA, INDC(NDS)-0833, 2021). A site's number counts its element's sites in the structure's order."], "caution": "Some of these results are doubtful; see the notes after them.", "structure": {"cell": {"a": 5.581, "b": 14.054, "c": 7.531, "beta": 110.98}, "sites": [["La", "2a", 0, 0, 0], ["Mg", "2c", 0, 0, 0.5], ["Mg", "8j", 0.0986, 0.39, 0.2113], ["Mg", "8j", 0.172, 0.178, 0.3428], ["Zn", "2d", 0, 0.5, 0.5], ["Zn", "4e", 0.25, 0.25, 0]], "relaxed_in": "r²SCAN", "starting_structure": "a calculated one from the Alexandria database"}, "values": {"sites": {"La": {"Vzz_1e21_V_per_m2": -2.47, "asymmetry": 0.05, "Vzz_axis": "at 62° to its shortest bond (to Mg)", "isotope": "139La", "quadrupole_coupling_size_MHz": 12.3, "highest_NQR_line_MHz": 2.64}, "Mg1": {"Vzz_1e21_V_per_m2": 0.68, "asymmetry": 0.15, "isotope": "25Mg", "quadrupole_coupling_size_MHz": 3.25, "highest_NQR_line_MHz": 0.972}, "Mg2": {"Vzz_1e21_V_per_m2": 0.68, "asymmetry": 0.26, "isotope": "25Mg", "quadrupole_coupling_size_MHz": 3.29, "highest_NQR_line_MHz": 0.975}, "Mg3": {"Vzz_1e21_V_per_m2": 0.29, "asymmetry": 0.86, "isotope": "25Mg", "quadrupole_coupling_size_MHz": 1.37, "highest_NQR_line_MHz": 0.372}, "Zn1": {"Vzz_1e21_V_per_m2": 1.66, "asymmetry": 0.81, "isotope": "67Zn", "quadrupole_coupling_size_MHz": 4.89, "highest_NQR_line_MHz": 1.33}, "Zn2": {"Vzz_1e21_V_per_m2": -1.68, "asymmetry": 0.54, "isotope": "67Zn", "quadrupole_coupling_size_MHz": 4.95, "highest_NQR_line_MHz": 1.41}}}, "ground_state": {"method": "r²SCAN", "program": "dft", "energy_above_hull_meV_per_atom": 1, "magnetic_order": "none"}, "notes_on_the_results": {"notes": ["At Mg1, Mg2, Mg3, Zn1 and Zn2, a coarser mesh of k-points may change the gradient by up to a quarter, or by 0.04 × 10²¹ V/m² where it is small.", "Where the asymmetry is near 1, Vzz's sign and axis say little."]}, "run_times": {"this_property": ["r²SCAN single point with electric field gradients, 2 runs (13 atoms): 18 s (375 k-points) and 23 s (756 k-points) on 16 vCPUs (AMD EPYC)."]}}